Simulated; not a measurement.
{"formula": "RbReCl4", "space_group": "Cmcm", "property": "orbital make-up of the electronic states", "method": {"name": "r²SCAN+rVV10, with Löwdin's projections of the states", "program": "our DFT code", "known_error": "In our tests on 61 crystals, our DFT code and VASP agreed within 0.05 eV on a centre and 1 point on a share nine times in ten, but another choice of orbitals often changes a share by 10 to 60% of itself, and typically moves a centre by 0.1 eV, or by 0.3 for an early metal's d and 0.7 for a metal's p."}, "notes": ["Our DFT code projects the states on free atoms' orbitals, made orthogonal by Löwdin's method, and our own script averages over energy, so counts and shares are approximate.", "A shell's centre is the mean energy of the middle 80% of its filled states, over all its element's atoms, and its marks are the means around their 10% and 90% points. Its count includes its share of the bonds, so a formally empty shell has one too.", "Energies are from the valence-band top, and states are counted down to −12 eV, or −17 for Rb 4p and Cl 3p. A shell may have gaps between its marks, so its centre is a mean and needn't be a level. Weight in a distant band can pull a mark far out, and the centre too.", "The shares of the highest filled and the lowest empty state are means over any states that are degenerate with them. Those within 0.3 eV can differ, since a flatter band nearby can outweigh that state.", "The rest of the states lies in shells that aren't named, such as most elements' outer s, or in no orbital, as between the atoms. Most metals' empty p shells aren't projected on, so their neighbours' counts and shares take in part of that weight.", "These states are calculated without spin–orbit coupling, which would split Rb 4p and Re 5d.", "The remaining notes are on the crystal's structure and ground state.", "The gap of a halide in r²SCAN+rVV10 is typically 25 to 35% too narrow, by our tests."], "structure": {"cell": {"a": 10.386, "b": 14.893, "c": 11.979}, "sites": [["Rb", "4c", 0, 0.2451, 0.25], ["Rb", "8e", 0.2465, 0, 0], ["Re", "4c", 0, 0.8515, 0.25], ["Re", "8f", 0, 0.2902, 0.6486], ["Cl", "4c", 0, 0.0263, 0.25], ["Cl", "4c", 0, 0.5695, 0.25], ["Cl", "8f", 0, 0.1488, 0.5474], ["Cl", "8f", 0, 0.3766, 0.0384], ["Cl", "8g", 0.2194, 0.8819, 0.25], ["Cl", "16h", 0.2184, 0.3053, 0.6198]], "relaxed_in": "r²SCAN+rVV10", "starting_structure": "a calculated one from the Materials Project"}, "values": {"filled_shells": {"Rb 4p": {"electrons_per_atom": 6.0, "centre_eV": -9.65, "lower_mark_eV": -9.7, "upper_mark_eV": -9.6}, "Re 5d": {"electrons_per_atom": 5.2, "centre_eV": -3.32, "lower_mark_eV": -5.5, "upper_mark_eV": -0.4}, "Cl 3p": {"electrons_per_atom": 5.4, "centre_eV": -2.93, "lower_mark_eV": -5.3, "upper_mark_eV": -1.1}}, "shares_within_0.3_eV_of_the_valence_band_top_percent": {"Re 5d": 57, "Cl 3p": 41, "the rest": 2}, "shares_within_0.3_eV_of_the_conduction_band_bottom_percent": {"Re 5d": 73, "Cl 3p": 25, "the rest": 1}, "shares_of_the_highest_filled_state_percent": {"Re 5d": 56, "Cl 3p": 42, "the rest": 2}, "shares_of_the_lowest_empty_state_percent": {"Re 5d": 77, "Cl 3p": 22, "the rest": 2}}, "ground_state": {"method": "r²SCAN+rVV10", "program": "our DFT code", "energy_above_hull_meV_per_atom": 46, "magnetic_order": "none"}, "notes_on_the_results": {"notes": ["The highest energy at which Rb 4p holds most of the states is −9.55 eV, and the next band begins 3.00 eV above that."]}, "run_times": {"this_property": ["Our DFT code, r²SCAN+rVV10 single point with density of states (36 atoms, 3×3×3 k-mesh, 245-point k-mesh for the density of states): 84 s on 16 vCPUs (AMD EPYC)."]}}